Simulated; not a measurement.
{"formula": "CrGeS3", "space_group": "R-3", "property": "altermagnetism and spin splitting", "method": {"name": "r²SCAN+rVV10", "program": "dft", "known_error": "Its classing of a given order agreed with a second analysis for all 137 antiferromagnets in our tests, so it is as sure as the calculated order and structure."}, "notes": ["The remaining notes are on the crystal's structure and ground state.", "Without a U, the gap in r²SCAN+rVV10 of a compound with moments on an open d shell can be several times too narrow.", "r²SCAN+rVV10 can choose the wrong magnetic order, or give one to a crystal that really has none."], "structure": {"cell": {"a": 5.987, "c": 18.722}, "sites": [["Cr", "6c", 0, 0, 0.1661], ["Ge", "6c", 0, 0, 0.4384], ["S", "18f", 0.0021, 0.3677, 0.4175]], "relaxed_in": "r²SCAN+rVV10", "starting_structure": "a calculated one from the Alexandria database"}, "values": {"is_altermagnet": false, "largest_spin_moment_within_a_sphere_μB": 2.75}, "ground_state": {"method": "r²SCAN+rVV10", "program": "dft", "energy_above_hull_meV_per_atom": 30, "magnetic_order": "antiferromagnetic"}, "notes_on_the_results": {"notes": ["In the calculated order, spins are opposed in all of the Cr–Cr pairs at 3.46 Å. The real crystal's pattern can be another.", "It isn't an altermagnet, since an inversion takes one spin's atoms to the other's, which makes the two spins' bands the same at every k-point. None of the orders that were searched is one."]}}